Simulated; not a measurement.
{"formula": "CsI2", "space_group": "C2/m", "property": "electric field gradients and quadrupole couplings", "method": {"name": "r²SCAN+rVV10", "program": "dft", "known_error": "In our tests on 74 crystals, 83 quadrupole couplings of various elements lay typically 10% from the measured ones, and within 25% four times in five, though small ones can be far off."}, "notes": ["The gradients are for atoms at rest. Vzz is the tensor's principal value of largest size. A coupling is the size of eQVzz/h, for the isotope's tabulated quadrupole moment Q (Stone, IAEA, INDC(NDS)-0833, 2021). A site's number counts its element's sites in the structure's order.", "Spin–orbit coupling is left out, which can move the gradients at and beside I. In our tests it moved some heavy elements' by next to nothing, and Bi's in Bi₂Se₃ by over half.", "The remaining notes are on the crystal's structure and ground state.", "The gap of a halide in r²SCAN+rVV10 is typically 25 to 35% too narrow, by our tests."], "values": {"sites": {"Cs": {"Vzz_1e21_V_per_m2": 2.5, "asymmetry": 0.47, "isotope": "133Cs", "quadrupole_coupling_size_MHz": 0.207, "highest_NQR_line_MHz": 0.043}, "I1": {"Vzz_1e21_V_per_m2": 31.1, "asymmetry": 0.02, "Vzz_axis": "towards a neighbouring I", "isotope": "127I", "quadrupole_coupling_size_MHz": 518, "highest_NQR_line_MHz": 155}, "I2": {"Vzz_1e21_V_per_m2": 105, "asymmetry": 0.0, "Vzz_axis": "towards a neighbouring I", "isotope": "127I", "quadrupole_coupling_size_MHz": 1747, "highest_NQR_line_MHz": 524}}}, "structure": {"cell": {"a": 9.924, "b": 7.042, "c": 9.447, "beta": 90.44}, "sites": [["Cs", "4i", 0.2244, 0, 0.2346], ["I", "4i", 0.1512, 0, 0.8373], ["I", "4i", 0.3946, 0, 0.6056]], "relaxed_in": "r²SCAN+rVV10", "starting_structure": "a calculated one from the Alexandria database"}, "ground_state": {"method": "r²SCAN+rVV10", "program": "dft", "energy_above_hull_meV_per_atom": 51, "magnetic_order": "none"}, "notes_on_the_results": {"notes": ["By Löwdin's projections, I1's p orbital along the axis of Vzz holds 1.65 electrons, and the two across it 1.84 each on average; I2's p orbital along the axis of Vzz holds 1.24 electrons, and the two across it 1.89 each on average. These counts move charge from anions to cations, so they compare only between sites with like neighbours, and to about 0.03 electron. In our tests such counts followed large changes of a gradient, but not always those of about 10%."]}, "run_times": {"this_property": ["r²SCAN+rVV10 single point with electric field gradients (6 atoms, 128 k-points): 33 s on 4 vCPUs (Intel Xeon).", "r²SCAN+rVV10 single point (6 atoms, 128 k-points): 39 s on 4 vCPUs (Intel Xeon).", "Together these used 4.8 vCPU-minutes."]}}